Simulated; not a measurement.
{"formula": "MgAg4Zn3", "space_group": "P4/mmm", "property": "orbital make-up of the electronic states", "method": {"name": "r²SCAN, with Löwdin's projections of the states", "program": "our DFT code", "known_error": "In our tests on 61 crystals, our DFT code and VASP agreed within 0.05 eV on a centre and 1 point on a share nine times in ten, but another choice of orbitals often changes a share by 10 to 60% of itself, and typically moves a centre by 0.1 eV, or by 0.3 for an early metal's d and 0.7 for a metal's p."}, "notes": ["Our DFT code projects the states on free atoms' orbitals, made orthogonal by Löwdin's method, and our own script averages over energy, so counts and shares are approximate.", "A shell's centre is the mean energy of the middle 80% of its filled states, over all its element's atoms, and its marks are the means around their 10% and 90% points. Its count includes its share of the bonds, so a formally empty shell has one too.", "In our tests against measurement (in arXiv:1505.05245 and arXiv:2007.11150), r²SCAN put the d states of Zn and Cd 1.6 to 3.2 eV too high.", "Energies are from the Fermi level, and states are counted down to −12 eV, or −17 for Zn 3d. A shell may have gaps between its marks, so its centre is a mean and needn't be a level. Weight in a distant band can pull a mark far out, and the centre too.", "Densities of states are of both spins, and are converged to about 5%, except beside narrow peaks and in dips. Those at the Fermi level are averaged over about 0.1 eV, so beside a steep edge they take in its tail."], "caution": "Some of these results are doubtful; see the notes after them.", "values": {"filled_shells": {"Ag 4d": {"electrons_per_atom": 9.9, "centre_eV": -5.42, "lower_mark_eV": -6.7, "upper_mark_eV": -4.5}, "Zn 3d": {"electrons_per_atom": 10.0, "centre_eV": -7.78, "lower_mark_eV": -8.1, "upper_mark_eV": -6.9}}, "states_at_the_fermi_level_per_eV_per_atom": 0.24, "mean_states_per_eV_per_atom_in_ranges_from_the_fermi_level": {"−1.5 to 0 eV": 0.28, "−0.3 to 0 eV": 0.25, "0 to 0.3 eV": 0.24, "0 to 1.5 eV": 0.2}, "shares_at_the_fermi_level_percent": {"Ag 4d": 7, "Zn 3d": 1, "the rest": 93}, "states_at_the_fermi_level_per_eV_per_atom_of_its_element": {"Ag 4d": 0.032, "Zn 3d": 0.004}}, "structure": {"cell": {"a": 4.439, "c": 6.503}, "sites": [["Mg", "1a", 0, 0, 0], ["Ag", "4i", 0, 0.5, 0.2589], ["Zn", "1b", 0, 0, 0.5], ["Zn", "1c", 0.5, 0.5, 0], ["Zn", "1d", 0.5, 0.5, 0.5]], "relaxed_in": "r²SCAN", "starting_structure": "a calculated one from the Alexandria database"}, "ground_state": {"method": "r²SCAN", "program": "our DFT code", "energy_above_hull_meV_per_atom": 12, "magnetic_order": "none"}, "notes_on_the_results": {"notes": ["Within 1.5 eV of the Fermi level the density of states, per eV and atom and averaged over about 0.1 eV, is highest (0.31) at −1.40 eV. Within 1.5 eV of the Fermi level it is lowest (0.18) at +1.30 eV.", "The rest of the states lies in shells that aren't named, such as most elements' outer s, or in no orbital, as between the atoms. At the Fermi level it is so large that the named shells are a poor description. Most metals' empty p shells aren't projected on, so their neighbours' counts and shares take in part of that weight."]}, "run_times": {"this_property": ["Our DFT code, r²SCAN single point with density of states (8 atoms, 384 k-points, 2,250-point k-mesh for the density of states): 13 s on 16 vCPUs (AMD EPYC)."]}}